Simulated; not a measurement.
{"formula": "Hf2Ir5GaB2", "space_group": "P4/mbm", "property": "plasma frequency and Fermi velocity", "method": {"name": "r²SCAN", "program": "The DFT code and BoltzTraP2 26.3.1", "known_error": "In our tests on 28 metals, its plasma frequencies missed the measured ones by 13% in the median and were mostly too high, most of all in the magnets Fe and FeSn, at 1.7 and 2.6 times the measured."}, "notes": ["BoltzTraP2 interpolated the bands from 210 irreducible k-points. The sums over the Fermi surface are at 300 K, without spin–orbit coupling. The plasma frequency is Drude's, unscreened. All electrons are taken to have one mean free path λ, which isn't calculated. Correlations that make electrons heavier are left out."], "caution": "Some of these results are doubtful; see the notes after them.", "structure": {"cell": {"a": 9.146, "c": 3.258}, "sites": [["Hf", "4g", 0.1763, 0.6763, 0], ["Ir", "2c", 0, 0.5, 0.5], ["Ir", "8j", 0.0711, 0.2157, 0.5], ["Ga", "2a", 0, 0, 0], ["B", "4g", 0.377, 0.877, 0]], "relaxed_in": "r²SCAN", "starting_structure": "a calculated one from the Alexandria database"}, "values": {"plasma_frequency_eV": 4.42, "rms_fermi_velocity_1e5_m_per_s": 5.83, "resistivity_times_mean_free_path_1e-16_ohm_m2": 16.0, "lowest_plasma_frequency_eV": 1.98, "highest_plasma_frequency_eV": 7.12, "resistivity_times_mean_free_path_along_best_axis_1e-16_ohm_m2": 6.42, "resistivity_times_mean_free_path_along_worst_axis_1e-16_ohm_m2": 62.0}, "ground_state": {"method": "r²SCAN", "program": "dft", "energy_above_hull_meV_per_atom": 32, "magnetic_order": "none"}, "notes_on_the_results": {"notes": ["The plasma frequency is 1.98 eV in the ab plane and 7.12 along c, with a root mean square of 4.42. On their own k-mesh, these sums have 0.30 states per eV and atom at the Fermi level.", "The resistivity times λ is 62.0 × 10⁻¹⁶ Ω m² in the ab plane and 6.42 along c, with a harmonic mean of 16.0.", "Its free electrons move almost only along one direction. Such a metal often opens a gap by a Peierls distortion, which needs a larger cell or less symmetry than the relaxation allows."]}, "run_times": {"this_property": ["r²SCAN single point with band energies, 5 runs (20 atoms, 162 k-points): from 10 s (bands at 90 k-points) to 60 s (bands at 320 k-points) on 16 vCPUs, summing to 3.1 min.", "BoltzTraP2, band interpolation and Boltzmann transport, 3 runs (20 atoms, 10 bands): from 2 s (40 irreducible k-points) to 3 s (210 irreducible k-points) on 4 vCPUs (AMD EPYC), summing to 8 s.", "Together these used 50 vCPU-minutes."]}}